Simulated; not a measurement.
{"material": "amorphous Sc₂O₃ on GaAs", "family": "amorphous insulators on silicon, germanium and other cubic channels", "design": {"channel": "GaAs", "host": "Sc", "guest": "Sc", "share": 0.3, "nitrogen": 0}, "what": "one periodic stack of amorphous Sc₂O₃ and GaAs(001), with two interfaces", "formula": "Ga48Sc54As40O93", "method": "A stack is periodic, with two abrupt interfaces on GaAs(001), and has no native oxide, interlayer, hydrogen or fixed charge. Both of the channel's faces end in Ga. The insulator has just enough extra anions to take the electrons of the faces' cut bonds. The insulator was melted and quenched between the faces by the learned potential PET-MAD, with every mass set to 25 u, under restraints that keep the channel whole, its back bonds free of anions, the anions apart and the film unpolarised. Then r²SCAN relaxed it for up to about eight steps at one k-point, with the channel's inner planes held, and lined up the two sides by the potentials at their atoms. The insulator's edges are medians over 6 cells of the glass alone, which PET-MAD quenched and r²SCAN relaxed. They are from PBE0 with 1/ε∞ of exact exchange, in one snapshot of PET-MAD's zero-point and 300 K vibrations. The channel's edges are HSE06's at r²SCAN's lattice, with the valence edge raised as spin–orbit coupling raises r²SCAN's. The code is our DFT code, but for the channel's lattice and spin–orbit shift and the glass's ε∞, which are VASP's.", "check_against_measurements": {"summary": "This method failed its check, against internal photoemission from one group on 12 channels and photoemission from seven groups on silicon. Between channels, a change in the insulator's conduction edge over the channel's valence edge was 0.68 eV off (root mean square), where 0.5 was allowed and predicting no change gives 0.70. A change of insulator was 0.69 eV off for electrons, against 0.64, and 0.87 for holes, against 0.92. Without silica, both were about twice as far off as predicting no change. Against internal photoemission, the conduction edges of insulators other than silica lay 0.5 eV too low on silicon, on average, and 0.5 eV too high on germanium. Barriers for holes were 0.7 eV too high on average, and Al₂O₃'s and HfO₂'s on silicon 0.9 to 2.3 eV too high. Nine of the alloy channels weren't compared, SiGe among them. The channel's gap, which the barrier for electrons subtracts, is unchecked, as are the density, the permittivity and the bonds.", "properties": {}}, "caveats": ["The potential feels no long-range field, and it sets where the ions near the interface end up, and so the interface's dipole. Melting eight pairs again in r²SCAN moved their mean barriers by up to 0.7 eV, and the standard errors leave that out.", "A stack has a gap if r²SCAN gives it over 0.3 eV at its one k-point. The others are averaged in, and the mean is unsound if they are the majority.", "By our own rule, a cell is partly crystallised if its cations' strongest Bragg peak is over half a perfect crystal's. Glassy ones have 0.15 to 0.4 of it, and some lie between.", "The hybrid's gaps of these glasses can miss those of real films by about 2 eV either way. Silica's is 9.9 eV against a measured 8.9 (Afanas'ev and Stesmans, 2000)."], "this_stack": {"electron_barrier_ev": 2.11, "hole_barrier_ev": 2.436, "r2scan_gap_at_one_k_point_ev": 1.718}, "mean_of_all_stacks": {"electron_barrier_ev": 1.903, "hole_barrier_ev": 2.642, "percent_with_a_gap": 100.0}, "partly_crystallised": false, "strongest_bragg_peak_of_the_cations": 0.457, "mean_atom_of_the_channel_faces": {"bonds_to_insulator_anions": 1.938, "bonds_to_insulator_cations": 0.125, "bonds_along_the_face": 0.0, "share_with_under_four_bonds": 0.062}, "largest_force_left_ev_angstrom": 0.186, "quench_ps": 13.8, "structure_from_learned_potential": {"lattice_angstrom": [[11.336, 0.0, 0.0], [0.0, 11.336, 0.0], [0.0, 0.0, 31.332]], "sites_fractional": [["Ga", 0.014, 0.0346, 0.4514], ["Ga", 0.2517, 0.2411, 0.4585], ["Ga", 0.0222, 0.5127, 0.4557], ["Ga", 0.2907, 0.7845, 0.4495], ["Ga", 0.5049, 0.9996, 0.4439], ["Ga", 0.7251, 0.2167, 0.4541], ["Ga", 0.5429, 0.518, 0.4584], ["Ga", 0.749, 0.7569, 0.4563], ["As", 0.1345, 0.3762, 0.4115], ["As", 0.3771, 0.1347, 0.4065], ["As", 0.1264, 0.8798, 0.4102], ["As", 0.3866, 0.6214, 0.4117], ["As", 0.6309, 0.3727, 0.4103], ["As", 0.8745, 0.1324, 0.4063], ["As", 0.6377, 0.8752, 0.4044], ["As", 0.8836, 0.6309, 0.4127], ["Ga", 0.0043, 0.2575, 0.3624], ["Ga", 0.2502, 0.0036, 0.3629], ["Ga", 0.0057, 0.7536, 0.3634], ["Ga", 0.2556, 0.5046, 0.3639], ["Ga", 0.5025, 0.255, 0.362], ["Ga", 0.755, 0.0032, 0.3604], ["Ga", 0.5036, 0.7479, 0.3628], ["Ga", 0.7558, 0.502, 0.3642], ["As", 0.125, 0.125, 0.3166], ["As", 0.375, 0.375, 0.3166], ["As", 0.125, 0.625, 0.3166], ["As", 0.375, 0.875, 0.3166], ["As", 0.625, 0.125, 0.3166], ["As", 0.875, 0.375, 0.3166], ["As", 0.625, 0.625, 0.3166], ["As", 0.875, 0.875, 0.3166], ["Ga", 0.0, 0.0, 0.2714], ["Ga", 0.25, 0.25, 0.2714], ["Ga", 0.0, 0.5, 0.2714], ["Ga", 0.25, 0.75, 0.2714], ["Ga", 0.5, 0.0, 0.2714], ["Ga", 0.75, 0.25, 0.2714], ["Ga", 0.5, 0.5, 0.2714], ["Ga", 0.75, 0.75, 0.2714], ["As", 0.125, 0.375, 0.2261], ["As", 0.375, 0.125, 0.2261], ["As", 0.125, 0.875, 0.2261], ["As", 0.375, 0.625, 0.2261], ["As", 0.625, 0.375, 0.2261], ["As", 0.875, 0.125, 0.2261], ["As", 0.625, 0.875, 0.2261], ["As", 0.875, 0.625, 0.2261], ["Ga", 0.0, 0.25, 0.1809], ["Ga", 0.25, 0.0, 0.1809], ["Ga", 0.0, 0.75, 0.1809], ["Ga", 0.25, 0.5, 0.1809], ["Ga", 0.5, 0.25, 0.1809], ["Ga", 0.75, 0.0, 0.1809], ["Ga", 0.5, 0.75, 0.1809], ["Ga", 0.75, 0.5, 0.1809], ["As", 0.125, 0.125, 0.1357], ["As", 0.375, 0.375, 0.1357], ["As", 0.125, 0.625, 0.1357], ["As", 0.375, 0.875, 0.1357], ["As", 0.625, 0.125, 0.1357], ["As", 0.875, 0.375, 0.1357], ["As", 0.625, 0.625, 0.1357], ["As", 0.875, 0.875, 0.1357], ["Ga", 0.9926, 0.0044, 0.0891], ["Ga", 0.2544, 0.2474, 0.0908], ["Ga", 0.9989, 0.5006, 0.0894], ["Ga", 0.2475, 0.7524, 0.0895], ["Ga", 0.4946, 0.005, 0.0889], ["Ga", 0.7478, 0.2519, 0.0884], ["Ga", 0.4964, 0.5029, 0.0889], ["Ga", 0.7543, 0.7494, 0.0906], ["As", 0.1352, 0.3771, 0.0458], ["As", 0.3707, 0.1302, 0.0401], ["As", 0.119, 0.8786, 0.0452], ["As", 0.3718, 0.6334, 0.0414], ["As", 0.6191, 0.3753, 0.0435], ["As", 0.87, 0.1296, 0.0394], ["As", 0.6332, 0.8839, 0.0475], ["As", 0.8758, 0.6244, 0.0424], ["Ga", 0.0298, 0.2377, 0.0022], ["Ga", 0.2196, 0.0201, 0.9988], ["Ga", 0.9836, 0.7703, 0.999], ["Ga", 0.2668, 0.4852, 0.9968], ["Ga", 0.4842, 0.2708, 0.9937], ["Ga", 0.7562, 0.9837, 0.9933], ["Ga", 0.5323, 0.743, 0.0044], ["Ga", 0.7238, 0.5209, 0.0007], ["O", 0.2598, 0.3456, 0.8774], ["O", 0.3012, 0.5384, 0.5612], ["Sc", 0.6013, 0.6219, 0.7563], ["Sc", 0.1465, 0.0672, 0.5309], ["Sc", 0.6491, 0.0882, 0.5349], ["O", 0.1513, 0.113, 0.4684], ["O", 0.3106, 0.0305, 0.5496], ["Sc", 0.3339, 0.6967, 0.7061], ["O", 0.9781, 0.9879, 0.8908], ["Sc", 0.5921, 0.4098, 0.8274], ["O", 0.7181, 0.0007, 0.9347], ["O", 0.8356, 0.3281, 0.5878], ["O", 0.9488, 0.1424, 0.6229], ["Sc", 0.9315, 0.5358, 0.5741], ["O", 0.287, 0.868, 0.7112], ["O", 0.9217, 0.3098, 0.7388], ["O", 0.9433, 0.7486, 0.8613], ["O", 0.1935, 0.6079, 0.8381], ["Sc", 0.1808, 0.2278, 0.8348], ["O", 0.7685, 0.1653, 0.6752], ["Sc", 0.4477, 0.9138, 0.749], ["O", 0.2104, 0.8014, 0.8856], ["Sc", 0.1122, 0.5451, 0.7837], ["O", 0.617, 0.0972, 0.4711], ["Sc", 0.6257, 0.5811, 0.9107], ["Sc", 0.6466, 0.1609, 0.9014], ["O", 0.0462, 0.2417, 0.8736], ["O", 0.61, 0.622, 0.9773], ["O", 0.0588, 0.3193, 0.6624], ["O", 0.2953, 0.2811, 0.6087], ["O", 0.2928, 0.3612, 0.713], ["O", 0.4442, 0.0708, 0.788], ["Sc", 0.8746, 0.2999, 0.6503], ["O", 0.2626, 0.6114, 0.7549], ["O", 0.2485, 0.0655, 0.8626], ["O", 0.4747, 0.5681, 0.8068], ["O", 0.7019, 0.6364, 0.7015], ["Sc", 0.5882, 0.1044, 0.676], ["O", 0.6579, 0.1943, 0.7462], ["Sc", 0.8648, 0.479, 0.7358], ["Sc", 0.6956, 0.5534, 0.6426], ["Sc", 0.3783, 0.2008, 0.7334], ["O", 0.2499, 0.7473, 0.5041], ["Sc", 0.91, 0.8879, 0.5483], ["O", 0.4983, 0.2701, 0.6843], ["O", 0.549, 0.2032, 0.9481], ["Sc", 0.1109, 0.3914, 0.9104], ["Sc", 0.5826, 0.8724, 0.6016], ["O", 0.9307, 0.8892, 0.6156], ["Sc", 0.6201, 0.1108, 0.8015], ["O", 0.522, 0.5164, 0.6264], ["O", 0.9566, 0.0377, 0.5071], ["Sc", 0.645, 0.649, 0.535], ["Sc", 0.3945, 0.6394, 0.6028], ["Sc", 0.9032, 0.1774, 0.5594], ["O", 0.1853, 0.0086, 0.6372], ["O", 0.636, 0.9356, 0.7375], ["O", 0.7437, 0.5355, 0.5694], ["O", 0.4973, 0.7473, 0.7283], ["O", 0.2927, 0.5751, 0.6575], ["Sc", 0.3732, 0.865, 0.5361], ["O", 0.0798, 0.1073, 0.7947], ["O", 0.0496, 0.521, 0.5117], ["Sc", 0.0947, 0.5447, 0.657], ["O", 0.47, 0.3229, 0.7772], ["O", 0.7371, 0.5131, 0.8599], ["Sc", 0.3743, 0.4487, 0.9095], ["O", 0.5385, 0.4338, 0.8887], ["O", 0.485, 0.5013, 0.7179], ["Sc", 0.9616, 0.008, 0.8221], ["O", 0.2883, 0.2873, 0.5123], ["Sc", 0.115, 0.8539, 0.6124], ["Sc", 0.8933, 0.738, 0.6465], ["Sc", 0.4072, 0.1597, 0.5783], ["O", 0.5675, 0.228, 0.5628], ["Sc", 0.598, 0.8837, 0.9051], ["Sc", 0.676, 0.3672, 0.5502], ["Sc", 0.3959, 0.981, 0.8414], ["O", 0.1766, 0.3733, 0.7878], ["O", 0.5019, 0.8326, 0.9568], ["O", 0.693, 0.4642, 0.7709], ["Sc", 0.8277, 0.6461, 0.8295], ["O", 0.829, 0.8414, 0.6947], ["O", 0.7323, 0.7351, 0.7868], ["Sc", 0.6424, 0.8055, 0.6865], ["O", 0.0717, 0.7209, 0.6569], ["Sc", 0.1622, 0.9607, 0.9034], ["Sc", 0.8427, 0.4102, 0.8996], ["Sc", 0.8069, 0.8781, 0.7571], ["Sc", 0.1254, 0.1824, 0.6285], ["O", 0.0507, 0.5003, 0.7196], ["Sc", 0.1137, 0.3171, 0.7256], ["O", 0.536, 0.9626, 0.5488], ["O", 0.6263, 0.6558, 0.4702], ["O", 0.4671, 0.0623, 0.6254], ["O", 0.2071, 0.5186, 0.9422], ["O", 0.7489, 0.4082, 0.6835], ["Sc", 0.6101, 0.358, 0.7257], ["O", 0.6399, 0.2449, 0.8409], ["O", 0.7143, 0.752, 0.8965], ["O", 0.435, 0.0485, 0.705], ["O", 0.2665, 0.9313, 0.953], ["O", 0.4035, 0.8946, 0.4718], ["O", 0.9325, 0.5608, 0.7892], ["Sc", 0.1642, 0.6505, 0.5473], ["O", 0.8093, 0.2331, 0.9045], ["O", 0.7934, 0.0335, 0.5658], ["Sc", 0.4021, 0.4205, 0.6641], ["O", 0.203, 0.1501, 0.7229], ["O", 0.0175, 0.7442, 0.9419], ["Sc", 0.3541, 0.6926, 0.8347], ["O", 0.0947, 0.4882, 0.5942], ["O", 0.9908, 0.317, 0.9518], ["O", 0.8038, 0.0463, 0.794], ["O", 0.4625, 0.8121, 0.6452], ["O", 0.4127, 0.6236, 0.9022], ["O", 0.4422, 0.8367, 0.8769], ["O", 0.0878, 0.9139, 0.5532], ["O", 0.1015, 0.1115, 0.9691], ["O", 0.7663, 0.2476, 0.5111], ["Sc", 0.2183, 0.3796, 0.5609], ["O", 0.0895, 0.2111, 0.5638], ["Sc", 0.8325, 0.1618, 0.7386], ["Sc", 0.8514, 0.0108, 0.6541], ["O", 0.8979, 0.5552, 0.6396], ["O", 0.7036, 0.7351, 0.6238], ["Sc", 0.0842, 0.6651, 0.8867], ["O", 0.9933, 0.5018, 0.8874], ["O", 0.9851, 0.8936, 0.7774], ["O", 0.504, 0.7336, 0.5607], ["O", 0.6716, 0.9624, 0.6483], ["O", 0.574, 0.0245, 0.8625], ["Sc", 0.9596, 0.1593, 0.9182], ["Sc", 0.1007, 0.0082, 0.7394], ["O", 0.8654, 0.8703, 0.9789], ["O", 0.3832, 0.3877, 0.9723], ["O", 0.3649, 0.8454, 0.8008], ["O", 0.2637, 0.7687, 0.5886], ["Sc", 0.3537, 0.7798, 0.9272], ["O", 0.9506, 0.0493, 0.7105], ["O", 0.989, 0.702, 0.5697], ["Sc", 0.3625, 0.4599, 0.7647], ["Sc", 0.3485, 0.9583, 0.6579], ["Sc", 0.877, 0.8346, 0.9136], ["O", 0.5739, 0.4765, 0.5146], ["O", 0.7562, 0.4848, 0.9446], ["O", 0.7813, 0.7861, 0.5136]]}, "structure_after_r2scan": {"lattice_angstrom": [[11.336, 0.0, 0.0], [0.0, 11.336, 0.0], [0.0, 0.0, 31.332]], "sites_fractional": [["Ga", 0.0117, 0.0216, 0.4484], ["Ga", 0.247, 0.2329, 0.4605], ["Ga", 0.0337, 0.5103, 0.4551], ["Ga", 0.2889, 0.785, 0.4505], ["Ga", 0.5046, 0.9953, 0.4435], ["Ga", 0.7238, 0.213, 0.4552], ["Ga", 0.5398, 0.5127, 0.4566], ["Ga", 0.7447, 0.7525, 0.4574], ["As", 0.1365, 0.3704, 0.4106], ["As", 0.3754, 0.1316, 0.4074], ["As", 0.1295, 0.8768, 0.4079], ["As", 0.3832, 0.6201, 0.4121], ["As", 0.6313, 0.3684, 0.4099], ["As", 0.8725, 0.1298, 0.4063], ["As", 0.6378, 0.8718, 0.4042], ["As", 0.8862, 0.6286, 0.4143], ["Ga", 0.0023, 0.2551, 0.3627], ["Ga", 0.251, 0.0037, 0.3624], ["Ga", 0.0044, 0.7512, 0.3632], ["Ga", 0.2545, 0.5033, 0.3639], ["Ga", 0.5009, 0.2527, 0.3624], ["Ga", 0.7535, 0.0022, 0.3606], ["Ga", 0.5017, 0.746, 0.3632], ["Ga", 0.7563, 0.5008, 0.365], ["As", 0.125, 0.125, 0.3166], ["As", 0.375, 0.375, 0.3166], ["As", 0.125, 0.625, 0.3166], ["As", 0.375, 0.875, 0.3166], ["As", 0.625, 0.125, 0.3166], ["As", 0.875, 0.375, 0.3166], ["As", 0.625, 0.625, 0.3166], ["As", 0.875, 0.875, 0.3166], ["Ga", 0.0, 0.0, 0.2714], ["Ga", 0.25, 0.25, 0.2714], ["Ga", 0.0, 0.5, 0.2714], ["Ga", 0.25, 0.75, 0.2714], ["Ga", 0.5, 0.0, 0.2714], ["Ga", 0.75, 0.25, 0.2714], ["Ga", 0.5, 0.5, 0.2714], ["Ga", 0.75, 0.75, 0.2714], ["As", 0.125, 0.375, 0.2261], ["As", 0.375, 0.125, 0.2261], ["As", 0.125, 0.875, 0.2261], ["As", 0.375, 0.625, 0.2261], ["As", 0.625, 0.375, 0.2261], ["As", 0.875, 0.125, 0.2261], ["As", 0.625, 0.875, 0.2261], ["As", 0.875, 0.625, 0.2261], ["Ga", 0.0, 0.25, 0.1809], ["Ga", 0.25, 0.0, 0.1809], ["Ga", 0.0, 0.75, 0.1809], ["Ga", 0.25, 0.5, 0.1809], ["Ga", 0.5, 0.25, 0.1809], ["Ga", 0.75, 0.0, 0.1809], ["Ga", 0.5, 0.75, 0.1809], ["Ga", 0.75, 0.5, 0.1809], ["As", 0.125, 0.125, 0.1357], ["As", 0.375, 0.375, 0.1357], ["As", 0.125, 0.625, 0.1357], ["As", 0.375, 0.875, 0.1357], ["As", 0.625, 0.125, 0.1357], ["As", 0.875, 0.375, 0.1357], ["As", 0.625, 0.625, 0.1357], ["As", 0.875, 0.875, 0.1357], ["Ga", 0.9948, 0.0015, 0.0891], ["Ga", 0.2535, 0.2452, 0.0901], ["Ga", 0.9961, 0.5034, 0.0906], ["Ga", 0.2473, 0.7529, 0.0892], ["Ga", 0.4935, 0.0058, 0.0878], ["Ga", 0.7445, 0.2515, 0.0895], ["Ga", 0.4943, 0.504, 0.0894], ["Ga", 0.7525, 0.7492, 0.0903], ["As", 0.1219, 0.372, 0.0482], ["As", 0.368, 0.1293, 0.0377], ["As", 0.1225, 0.8795, 0.0434], ["As", 0.3639, 0.6259, 0.0415], ["As", 0.6158, 0.3751, 0.045], ["As", 0.8571, 0.117, 0.0423], ["As", 0.6237, 0.8737, 0.0462], ["As", 0.8751, 0.6249, 0.0427], ["Ga", 0.0026, 0.238, 0.007], ["Ga", 0.2111, 0.0257, 0.9942], ["Ga", 0.9877, 0.7666, 0.9985], ["Ga", 0.2522, 0.4748, 0.9996], ["Ga", 0.4795, 0.2797, 0.9939], ["Ga", 0.7506, 0.966, 0.9932], ["Ga", 0.5166, 0.7359, 0.0018], ["Ga", 0.7232, 0.5168, 0.0024], ["O", 0.239, 0.3436, 0.878], ["O", 0.2869, 0.5509, 0.5623], ["Sc", 0.5911, 0.6306, 0.7601], ["Sc", 0.1269, 0.0503, 0.5297], ["Sc", 0.6402, 0.0853, 0.5352], ["O", 0.1394, 0.1119, 0.4684], ["O", 0.2969, 0.0309, 0.5469], ["Sc", 0.3327, 0.6928, 0.7079], ["O", 0.9589, 0.9677, 0.8921], ["Sc", 0.572, 0.427, 0.8314], ["O", 0.7047, 0.0025, 0.9377], ["O", 0.8276, 0.33, 0.5907], ["O", 0.9343, 0.1412, 0.6264], ["Sc", 0.9139, 0.5296, 0.5819], ["O", 0.2952, 0.8621, 0.705], ["O", 0.9, 0.3238, 0.7279], ["O", 0.9375, 0.6894, 0.8681], ["O", 0.1587, 0.6201, 0.8358], ["Sc", 0.1598, 0.2368, 0.8297], ["O", 0.7518, 0.1671, 0.6784], ["Sc", 0.4431, 0.9174, 0.745], ["O", 0.2308, 0.8561, 0.8671], ["Sc", 0.0936, 0.5556, 0.7814], ["O", 0.6144, 0.0946, 0.471], ["Sc", 0.6448, 0.5796, 0.9143], ["Sc", 0.6332, 0.1525, 0.902], ["O", 0.0563, 0.1756, 0.8848], ["O", 0.6116, 0.6203, 0.9788], ["O", 0.0562, 0.3112, 0.6639], ["O", 0.2736, 0.2873, 0.6039], ["O", 0.278, 0.3577, 0.7132], ["O", 0.4347, 0.066, 0.786], ["Sc", 0.8658, 0.2958, 0.6561], ["O", 0.2535, 0.6194, 0.7583], ["O", 0.2406, 0.0833, 0.8436], ["O", 0.454, 0.5684, 0.807], ["O", 0.7055, 0.6352, 0.7052], ["Sc", 0.5669, 0.1198, 0.6678], ["O", 0.6456, 0.2145, 0.7516], ["Sc", 0.851, 0.5, 0.7257], ["Sc", 0.6793, 0.5541, 0.6434], ["Sc", 0.3675, 0.1984, 0.7376], ["O", 0.2393, 0.7602, 0.5049], ["Sc", 0.9001, 0.8742, 0.5506], ["O", 0.4878, 0.2791, 0.6853], ["O", 0.5562, 0.2238, 0.9488], ["Sc", 0.1007, 0.3349, 0.9191], ["Sc", 0.5903, 0.8637, 0.6], ["O", 0.9196, 0.8872, 0.6203], ["Sc", 0.59, 0.1356, 0.8049], ["O", 0.5071, 0.5231, 0.6284], ["O", 0.9535, 0.9995, 0.5023], ["Sc", 0.6351, 0.6412, 0.5334], ["Sc", 0.3849, 0.6477, 0.6039], ["Sc", 0.8892, 0.1769, 0.564], ["O", 0.1795, 0.0196, 0.6384], ["O", 0.6287, 0.9322, 0.739], ["O", 0.7274, 0.5332, 0.5733], ["O", 0.4969, 0.7478, 0.7252], ["O", 0.2814, 0.5781, 0.6584], ["Sc", 0.3698, 0.8692, 0.5372], ["O", 0.0027, 0.1683, 0.7971], ["O", 0.0775, 0.5164, 0.5097], ["Sc", 0.0946, 0.5462, 0.6573], ["O", 0.4503, 0.3212, 0.7796], ["O", 0.7327, 0.4959, 0.8631], ["Sc", 0.3421, 0.4614, 0.9102], ["O", 0.5077, 0.4888, 0.8904], ["O", 0.4653, 0.5074, 0.7192], ["Sc", 0.9068, 0.0671, 0.8351], ["O", 0.2881, 0.2828, 0.5138], ["Sc", 0.1067, 0.8631, 0.6189], ["Sc", 0.8834, 0.7397, 0.6533], ["Sc", 0.3849, 0.1743, 0.5712], ["O", 0.5578, 0.2287, 0.5611], ["Sc", 0.5874, 0.8757, 0.9045], ["Sc", 0.6694, 0.3634, 0.551], ["Sc", 0.3794, 0.9638, 0.838], ["O", 0.1625, 0.3893, 0.7879], ["O", 0.4796, 0.8226, 0.9541], ["O", 0.6712, 0.4746, 0.775], ["Sc", 0.816, 0.6276, 0.828], ["O", 0.8227, 0.8472, 0.7007], ["O", 0.72, 0.7399, 0.7919], ["Sc", 0.64, 0.81, 0.6885], ["O", 0.0627, 0.7205, 0.6574], ["Sc", 0.1489, 0.9958, 0.8885], ["Sc", 0.8372, 0.3803, 0.9015], ["Sc", 0.787, 0.8923, 0.765], ["Sc", 0.1165, 0.1864, 0.6248], ["O", 0.0455, 0.5052, 0.7178], ["Sc", 0.1007, 0.3225, 0.7272], ["O", 0.5299, 0.9588, 0.5492], ["O", 0.622, 0.6498, 0.4675], ["O", 0.4478, 0.083, 0.6214], ["O", 0.1708, 0.4795, 0.9479], ["O", 0.7234, 0.4117, 0.6819], ["Sc", 0.5953, 0.3688, 0.7275], ["O", 0.6052, 0.2611, 0.8496], ["O", 0.7123, 0.748, 0.8999], ["O", 0.4276, 0.055, 0.7019], ["O", 0.2435, 0.9569, 0.9424], ["O", 0.4042, 0.8911, 0.4716], ["O", 0.9135, 0.5647, 0.7822], ["Sc", 0.1502, 0.6665, 0.5483], ["O", 0.8136, 0.1943, 0.8898], ["O", 0.7855, 0.0273, 0.5642], ["Sc", 0.39, 0.4239, 0.6661], ["O", 0.1919, 0.16, 0.7476], ["O", 0.0301, 0.7231, 0.9436], ["Sc", 0.3218, 0.6966, 0.8294], ["O", 0.0796, 0.4818, 0.5955], ["O", 0.9433, 0.291, 0.9535], ["O", 0.7619, 0.0627, 0.7992], ["O", 0.4638, 0.8176, 0.6406], ["O", 0.2897, 0.6332, 0.9028], ["O", 0.4475, 0.8105, 0.8724], ["O", 0.0757, 0.9019, 0.5585], ["O", 0.0903, 0.1267, 0.9745], ["O", 0.7633, 0.2457, 0.5123], ["Sc", 0.2045, 0.3969, 0.5567], ["O", 0.0681, 0.1953, 0.5608], ["Sc", 0.8149, 0.1765, 0.7433], ["Sc", 0.8385, 0.0117, 0.6602], ["O", 0.8885, 0.5526, 0.6464], ["O", 0.7041, 0.7354, 0.6273], ["Sc", 0.0876, 0.608, 0.8942], ["O", 0.9958, 0.4444, 0.8877], ["O", 0.9577, 0.9353, 0.7959], ["O", 0.5001, 0.7286, 0.56], ["O", 0.66, 0.9659, 0.6486], ["O", 0.5511, 0.0236, 0.8657], ["Sc", 0.9305, 0.1197, 0.9285], ["Sc", 0.0611, 0.0358, 0.7575], ["O", 0.8727, 0.8684, 0.976], ["O", 0.374, 0.3921, 0.9724], ["O", 0.362, 0.8389, 0.7942], ["O", 0.2565, 0.7792, 0.5913], ["Sc", 0.3259, 0.7996, 0.9195], ["O", 0.9302, 0.0556, 0.7177], ["O", 0.9687, 0.6922, 0.5669], ["Sc", 0.3441, 0.4597, 0.7662], ["Sc", 0.3463, 0.9604, 0.6537], ["Sc", 0.8892, 0.8056, 0.9115], ["O", 0.5722, 0.4709, 0.5129], ["O", 0.7605, 0.4732, 0.947], ["O", 0.7657, 0.7764, 0.5157]]}, "definitions": "The barrier for holes is the channel's valence edge less the insulator's, and that for electrons is the insulator's conduction edge less the channel's. By our own rule, the glass's valence edge passes over one filled level for every 20 anions, which in oxides usually puts it 0.2 to 0.7 eV under the highest, and with nitrogen can put it further. Its conduction edge passes over up to as many empty levels that are spread over fewer than ten atoms.", "run_times": ["r²SCAN and HSE06 on the channel's crystal in our DFT code (8 atoms): 46 s on 16 vCPUs (Intel Xeon).", "melt, quench and vibrations of the glass with PET-MAD, 6 runs (105 atoms): 959 to 2,937 s each on 4 vCPUs (AMD EPYC, Intel Xeon).", "r²SCAN relaxation of the glass in our DFT code, 6 runs (105 atoms): 75 to 466 s each on 16 vCPUs (AMD EPYC, Intel Xeon).", "levels of the glass in our DFT code, once with HSE06 and twice with dielectric-dependent PBE0, 6 runs (105 atoms): 253 to 497 s each on 16 vCPUs (AMD EPYC).", "melt and quench of the insulator on the channel with PET-MAD, 10 runs (235 atoms): 1,271 to 2,011 s each on 16 vCPUs (AMD EPYC).", "r²SCAN relaxation of the stack in our DFT code, 10 runs (235 atoms): 211 to 607 s each on 16 vCPUs (AMD EPYC, Intel Xeon)."]}